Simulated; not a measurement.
{"formula": "TaPt6Al", "space_group": "P4/mmm", "property": "relaxed structure and formation energy", "method": {"name": "r²SCAN", "program": "our DFT code", "known_error": "On alloys and other crystals with few anions or none in our tests, it missed measured formation enthalpies by 0.05 eV per atom and volumes by 1.5% on average. Its competing phases and elements may have used any of our builds. Put on one zero, their energies agreed within 0.13 meV per atom in nine of ten, but about one magnetic run in fifty ended in another state."}, "notes": ["A learned potential took the relaxation's first steps, and DFT finished it. No distortion of lower symmetry was looked for, except any that an order of spins or orbitals brings, so the crystal may be unstable against one.", "The values with spin–orbit coupling rest on a further run, with no atom moved. All the others leave it out. In our tests on six compounds, our DFT code and VASP differed by 0.01 eV per atom on average in the coupling's effect on the formation energy.", "The hull is built from a list of measured and predicted phases of these elements, in the same method. Most of those were relaxed by a learned potential and then loosely by DFT, which in a few left the potential's cell as it was.", "In our tests the cohesive energies of 22 transition metals missed by 0.4 eV per atom on average, and a compound carries its elements' errors in proportion.", "The states at the Fermi level are averaged over about 0.1 eV.", "A label such as Pt1 counts that element's sites, in the structure's order.", "The formation energy is relative to bcc Ta, fcc Pt and fcc Al.", "Our list of phases has no other structure of this formula, so none was compared."], "values": {"formation_energy_eV_per_atom": -0.763, "energy_above_hull_meV_per_atom": 1, "cohesive_energy_eV_per_atom": 6.47, "band_gap_eV": 0.0, "states_at_fermi_level_per_eV_per_atom": 0.16, "unenhanced_sommerfeld_coefficient_mJ_per_K2_per_mol_of_atoms": 0.38, "density_g_per_cm3": 18.8, "volume_Å3_per_atom": 15.22, "magnetic_order": "none", "formation_energy_with_spin_orbit_eV_per_atom": -0.74, "band_gap_with_spin_orbit_eV": 0.0, "states_at_fermi_level_with_spin_orbit_per_eV_per_atom": 0.16, "dimensions_of_bonding": 3, "is_polar": false, "nearest_neighbours_Å": {"Pt–Pt": 2.77, "Ta–Pt": 2.77, "Pt–Al": 2.79}, "neighbours": {"Ta": "12 Pt (8 at 2.77 and 4 at 2.79 Å) [cuboctahedron]", "Pt1": "8 Pt at 2.77 Å and 4 Ta at 2.79 Å [cuboctahedron]", "Pt2": "4 Al at 2.79 Å and 8 Pt at 2.79 Å [cuboctahedron]", "Pt3": "2 Ta at 2.77 Å, 8 Pt (2 at 2.77 and 6 at 2.79 Å) and 2 Al at 2.79 Å [cuboctahedron]", "Al": "12 Pt at 2.79 Å [cuboctahedron]"}, "shortest_distances_of_other_pairs_Å": {"Ta–Al": 3.92, "Ta–Ta": 3.94, "Al–Al": 3.94}, "lowest_mixture_of_other_formulas": [{"formula": "TaPt9Al2", "space_group": "P4/mmm", "share_of_atoms": 0.75, "formation_energy_eV_per_atom": -0.763, "structure_is_by_analogy": true}, {"formula": "TaPt3", "space_group": "P2_1/m", "share_of_atoms": 0.25, "formation_energy_eV_per_atom": -0.769, "structure_is_from": "the Materials Project"}], "energy_above_that_mixture_meV_per_atom": 1}, "structure": {"cell": {"a": 3.941, "c": 7.836}, "sites": [["Ta", "1a", 0, 0, 0], ["Pt", "1c", 0.5, 0.5, 0], ["Pt", "1d", 0.5, 0.5, 0.5], ["Pt", "4i", 0, 0.5, 0.2481], ["Al", "1b", 0, 0, 0.5]], "relaxed_in": "r²SCAN", "before_relaxation": {"source": "a calculated one from the Alexandria database", "space_group": "P4/mmm", "cell": {"a": 3.971, "c": 7.896}, "sites": [["Ta", "1a", 0, 0, 0], ["Pt", "1c", 0.5, 0.5, 0], ["Pt", "1d", 0.5, 0.5, 0.5], ["Pt", "4i", 0, 0.5, 0.2481], ["Al", "1b", 0, 0, 0.5]]}}, "notes_on_the_results": {"notes": ["The relaxed crystal is itself among the listed phases, one from Alexandria.", "No lower state came from starting with parallel spins.", "Its electrons could fill whole bands, but these overlap the next by at least 0.99 eV."]}, "run_times": {"relaxation_and_ground_state": ["The learned potential PET-MAD, first guess at the structure, which DFT may not use (8 atoms): 14 s on 4 vCPUs (Intel Xeon).", "Our DFT code, r²SCAN single point, 5 runs (8 atoms): from 5 s (294 k-points, light settings) to 18 s (294 k-points, spin-polarised, light settings) on 4 vCPUs, summing to 46 s.", "Our DFT code, r²SCAN relaxation (8 atoms, 294 k-points, 4 steps): 8 s on 4 vCPUs (AMD EPYC 9R45).", "Our DFT code, r²SCAN single point with band energies (8 atoms, 384 k-points, bands at 186 k-points): 20 s on 4 vCPUs (Intel Xeon 6975P-C).", "Our DFT code, r²SCAN single point with density of states (8 atoms, 144 k-points, 1,152-point k-mesh for the density of states): 7 s on 4 vCPUs (Intel Xeon 6975P-C).", "Our DFT code, r²SCAN+SOC single point with density of states (8 atoms, 144 k-points, 1,152-point k-mesh for the density of states): 34 s on 4 vCPUs (Intel Xeon Platinum 8488C).", "Together these used 8.6 vCPU-minutes."]}}